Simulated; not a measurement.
{"material": "amorphous SiO₂/largely crystalline HfO₂ with an oxide layer of 75% Zr and 25% Ta", "family": "dipole layers between amorphous silica and largely crystalline hafnia", "design": {"dopant": "Zr", "codopant": "Ta", "share": 25}, "added_cations_1e14_per_cm2": {"Ta": 1.81, "Zr": 5.44}, "method": "Learned potentials made this structure. NEP89 quenched the two films, and PET-MAD relaxed them, and then, with every mass set to 25 u, melted the middle of the stack at 5000 K, held it at 3200 K for 4.5 ps, cooled it to 1400 K in 9 ps and then to 100 K, and relaxed it. r²SCAN at 500 eV (PAW, Γ point, dipole correction) then relaxed it for up to 12 steps, towards 0.12 eV/Å. Atoms tagged 0 stayed where the potentials put them, and those tagged 2 moved as one body. The undoped stacks' and crystalline oxides' values were calculated beforehand in the DFT code, with the same PAW files. A threshold shift is the vacuum step of a blank, which is the same stack with a layer of HfO₂, less this stack's.", "check_against_measurements": "This method missed its check: for six elements, differences between mean shifts were 0.32 V off, where 0.25 was allowed and predicting no change gives 0.44. That supports a large change's direction, and not its size. The other quantities are unchecked. No measured shift was compared for Zr.", "limits": "There is no silicon channel, gate metal or fixed charge, and the layer was put at the interface by hand. The potentials have no explicit long-range electrostatics. PET-MAD's energies favour large dipoles more than r²SCAN's do, so it probably exaggerates differences between layers. The slab's free faces can set its gap. The melt's height is fixed by an assumed volume for each oxide, which the added thickness mostly repeats.", "note": "This is one small glass. Its step scatters from glass to glass by 0.6 to 1.2 V, depending on the layer, so only the mean of many is a prediction. A state's shares are as the DFT code divides it among the atoms, and another division would give other shares.", "zero_of_the_shifts": "The blank only adds HfO₂ to HfO₂, which should shift nothing, yet its vacuum step lies 0.26 ± 0.05 V from that of the stack with no layer, for an unknown cause. So the zero of these shifts is unsure by about that much, and those from the blank were mostly more negative than the measured ones. This layer's mean shift is negative from the blank and positive from the stack with no layer, so the calculation doesn't show which way it moves a threshold.", "threshold_shift_of_all_cells_V": {"mean": -0.126, "standard_error": 0.059, "cells": 127, "mean_from_the_stack_with_no_layer": 0.139}, "r2SCAN": {"vacuum_step_hafnia_less_silica_eV": -2.352, "slab_gap_eV": 3.828, "highest_filled_state_shares": {"O": 0.95, "Si": 0.01, "Hf": 0.02, "Ta": 0.0, "Zr": 0.02}, "lowest_empty_state_shares": {"O": 0.4, "Si": 0.0, "Hf": 0.59, "Ta": 0.01, "Zr": 0.01}, "threshold_shift_V": 0.938, "largest_force_left_eV_per_angstrom": 0.103, "dopants": {"Ta": {"effective_coordination_number": 4.08, "oxygen_bond_angstrom": 1.86, "share_of_its_oxygens_on_Si": 0.0, "share_of_its_oxygens_on_Hf": 0.56}, "Zr": {"effective_coordination_number": 5.14, "oxygen_bond_angstrom": 2.074, "share_of_its_oxygens_on_Si": 0.29, "share_of_its_oxygens_on_Hf": 0.57}}, "Si_O_Si_bridges": 43, "oxygens_on_one_Si": 10, "O_O_bonds": 0}, "structure_from_the_learned_potentials": {"cell_angstrom": [10.5, 10.5, 29.0], "elements": "O O O O O Si Si O Si Si Si O Si Si O O O Si O Si Si O O Si Si Si O O O O O Si O O O O O O O O Si O O O Si O O O O O O O O Si O O O Si Si O Si Si Si O Si O Si O O O O O Hf O O O Hf O Hf O O O O O O O Hf O O O Hf Hf O O O O Hf O O O O O O Hf Hf O Hf O Hf O O Hf O O Hf Hf O O Hf O Hf O Hf O Hf O Hf O O Hf O Hf O O Hf O O O O O O O Hf Hf O Ta O O Zr O O Zr O O Zr Zr O O Ta Zr O O O O Zr O O O O", "tags": "1010110000001111001011010011000100110011101000010101110010110100101101102112222212121122122122212121111111122221112221122112111222121212212112111111111111111111111111111", "positions_angstrom": [[10.336, 7.754, 11.098], [6.463, 9.793, 5.057], [8.776, 5.874, 11.973], [7.145, 3.904, 5.438], [6.612, 4.343, 11.856], [9.397, 0.728, 8.842], [5.062, 9.721, 5.895], [4.737, 3.018, 5.981], [2.286, 0.317, 5.974], [1.471, 7.931, 7.243], [6.609, 5.971, 8.33], [3.157, 4.156, 7.711], [2.691, 5.749, 11.571], [10.248, 6.555, 12.21], [1.245, 8.144, 8.847], [3.805, 4.638, 12.046], [5.326, 6.929, 7.955], [5.747, 4.28, 6.172], [3.298, 7.14, 12.085], [3.699, 2.698, 7.171], [0.582, 8.834, 10.156], [4.958, 2.616, 10.853], [3.79, 0.089, 5.338], [5.129, 3.654, 12.097], [8.681, 3.822, 6.006], [6.807, 9.943, 8.324], [10.005, 9.962, 9.662], [6.611, 8.686, 12.556], [4.597, 8.189, 5.785], [6.177, 4.528, 7.723], [0.676, 4.201, 8.35], [3.838, 2.14, 9.835], [8.748, 3.639, 7.625], [8.982, 10.395, 5.118], [1.112, 5.634, 12.096], [6.888, 5.978, 9.913], [1.889, 9.407, 6.686], [8.011, 6.479, 7.609], [9.928, 2.098, 9.507], [7.758, 0.693, 8.795], [2.17, 4.339, 8.993], [4.516, 2.015, 8.389], [5.082, 2.772, 13.436], [9.978, 0.842, 7.334], [9.97, 1.032, 5.718], [5.452, 10.163, 7.434], [8.366, 7.775, 5.295], [2.497, 3.05, 9.919], [2.732, 6.909, 6.991], [1.72, 9.486, 11.129], [0.962, 0.732, 5.11], [4.891, 10.316, 14.562], [4.455, 9.531, 11.517], [3.022, 10.408, 11.357], [9.45, 2.54, 5.359], [2.49, 1.681, 6.848], [7.476, 6.474, 15.407], [7.912, 9.303, 5.636], [6.121, 9.59, 11.282], [6.393, 9.201, 9.722], [9.066, 6.73, 6.35], [7.769, 5.093, 10.978], [4.341, 6.862, 6.646], [4.889, 5.607, 5.741], [5.272, 9.482, 19.068], [9.337, 5.275, 5.668], [9.721, 3.592, 8.911], [3.267, 0.653, 9.99], [0.046, 7.358, 6.68], [2.5, 5.622, 9.923], [8.871, 4.301, 10.078], [7.828, 9.237, 7.27], [9.551, 9.323, 22.403], [4.025, 3.788, 18.22], [9.547, 0.572, 18.337], [0.164, 0.573, 22.124], [6.883, 7.572, 23.494], [5.731, 2.323, 23.933], [4.292, 2.321, 22.414], [2.923, 9.314, 23.876], [1.66, 9.444, 20.083], [0.479, 5.823, 23.939], [6.864, 3.92, 18.184], [5.732, 5.826, 23.933], [6.822, 2.251, 20.103], [4.268, 8.793, 20.126], [6.884, 4.074, 23.499], [2.922, 5.818, 23.887], [5.286, 8.942, 17.518], [0.165, 4.071, 22.127], [9.549, 2.323, 22.406], [8.016, 5.125, 16.884], [2.886, 0.571, 21.928], [5.412, 4.071, 22.118], [2.923, 2.313, 23.892], [9.858, 7.584, 18.584], [9.55, 5.823, 22.402], [4.055, 2.426, 20.28], [0.48, 2.32, 23.943], [7.396, 1.069, 15.183], [3.933, 5.856, 20.259], [6.778, 9.323, 19.685], [9.091, 1.659, 13.332], [8.061, 0.592, 19.698], [2.64, 7.47, 19.898], [9.458, 4.157, 18.179], [0.855, 10.011, 14.784], [5.413, 7.569, 22.108], [4.294, 5.819, 22.413], [2.889, 7.559, 21.928], [8.171, 2.327, 23.871], [8.223, 7.581, 19.681], [3.095, 3.512, 15.132], [9.391, 2.334, 20.134], [1.632, 7.568, 23.513], [1.63, 4.068, 23.519], [8.139, 4.073, 21.914], [1.548, 0.673, 18.12], [5.465, 2.35, 18.54], [8.139, 0.577, 21.914], [6.88, 0.574, 23.497], [7.239, 6.768, 18.078], [2.63, 0.771, 19.818], [8.171, 9.324, 23.864], [2.754, 4.144, 19.787], [1.506, 2.467, 19.921], [5.99, 0.068, 16.27], [2.887, 4.061, 21.935], [0.481, 9.321, 23.94], [4.296, 9.319, 22.405], [10.492, 9.071, 16.348], [1.632, 0.569, 23.515], [7.251, 9.01, 15.474], [0.167, 7.574, 22.119], [8.128, 3.886, 19.798], [5.732, 9.323, 23.927], [8.171, 5.827, 23.866], [6.88, 0.835, 17.982], [8.142, 7.571, 21.912], [9.299, 9.38, 20.229], [1.424, 5.796, 19.755], [5.41, 0.573, 22.112], [0.217, 2.335, 18.246], [0.328, 9.402, 18.48], [10.087, 7.065, 13.738], [3.336, 4.598, 16.542], [1.988, 0.982, 15.213], [2.182, 6.03, 16.334], [5.882, 7.269, 16.283], [2.143, 8.76, 14.173], [10.176, 2.139, 16.227], [3.765, 1.629, 14.491], [4.507, 0.429, 18.94], [6.877, 0.46, 11.722], [3.925, 8.484, 13.423], [9.077, 7.804, 15.227], [9.474, 9.588, 13.923], [1.62, 4.036, 17.821], [8.797, 2.306, 15.007], [0.731, 6.049, 17.751], [8.03, 3.949, 15.268], [4.705, 7.433, 14.782], [1.834, 7.845, 18.114], [5.029, 5.461, 16.51], [7.672, 10.322, 13.465], [2.945, 0.72, 12.723], [4.878, 1.734, 16.491], [9.728, 6.166, 16.414], [8.811, 5.77, 20.308]]}, "structure_after_r2SCAN": {"cell_angstrom": [10.5, 10.5, 29.0], "elements": "O O O O O Si Si O Si Si Si O Si Si O O O Si O Si Si O O Si Si Si O O O O O Si O O O O O O O O Si O O O Si O O O O O O O O Si O O O Si Si O Si Si Si O Si O Si O O O O O Hf O O O Hf O Hf O O O O O O O Hf O O O Hf Hf O O O O Hf O O O O O O Hf Hf O Hf O Hf O O Hf O O Hf Hf O O Hf O Hf O Hf O Hf O Hf O O Hf O Hf O O Hf O O O O O O O Hf Hf O Ta O O Zr O O Zr O O Zr Zr O O Ta Zr O O O O Zr O O O O", "tags": "1010110000001111001011010011000100110011101000010101110010110100101101102112222212121122122122212121111111122221112221122112111222121212212112111111111111111111111111111", "positions_angstrom": [[10.33, 7.654, 11.08], [6.463, 9.793, 5.057], [8.746, 5.81, 11.973], [7.145, 3.904, 5.438], [6.589, 4.24, 11.816], [9.408, 0.704, 8.844], [5.062, 9.721, 5.895], [4.737, 3.018, 5.981], [2.286, 0.317, 5.974], [1.471, 7.931, 7.243], [6.609, 5.971, 8.33], [3.157, 4.156, 7.711], [2.688, 5.622, 11.537], [10.251, 6.427, 12.166], [1.249, 8.103, 8.848], [3.794, 4.519, 12.04], [5.326, 6.929, 7.955], [5.747, 4.28, 6.172], [3.28, 7.021, 12.031], [3.699, 2.698, 7.171], [0.559, 8.764, 10.145], [4.917, 2.475, 10.877], [3.79, 0.089, 5.338], [5.119, 3.531, 12.097], [8.681, 3.822, 6.006], [6.807, 9.943, 8.324], [10.01, 9.919, 9.652], [6.536, 8.456, 12.466], [4.597, 8.189, 5.785], [6.177, 4.528, 7.723], [0.676, 4.201, 8.35], [3.806, 2.064, 9.821], [8.748, 3.639, 7.625], [8.982, 10.395, 5.118], [1.097, 5.485, 12.018], [6.88, 5.947, 9.917], [1.889, 9.407, 6.686], [8.011, 6.479, 7.609], [9.94, 2.078, 9.503], [7.764, 0.674, 8.827], [2.168, 4.293, 8.979], [4.516, 2.015, 8.389], [5.083, 2.65, 13.441], [9.978, 0.842, 7.334], [9.97, 1.032, 5.718], [5.452, 10.163, 7.434], [8.366, 7.775, 5.295], [2.476, 2.987, 9.894], [2.732, 6.909, 6.991], [1.695, 9.391, 11.133], [0.962, 0.732, 5.11], [5.013, 10.093, 14.424], [4.426, 9.397, 11.448], [3.014, 10.291, 11.3], [9.45, 2.54, 5.359], [2.49, 1.681, 6.848], [7.462, 6.147, 15.37], [7.912, 9.303, 5.636], [6.088, 9.442, 11.235], [6.397, 9.13, 9.677], [9.066, 6.73, 6.35], [7.744, 5.03, 10.964], [4.341, 6.862, 6.646], [4.889, 5.607, 5.741], [5.193, 9.072, 19.0], [9.337, 5.275, 5.668], [9.724, 3.571, 8.902], [3.229, 0.572, 9.947], [0.046, 7.358, 6.68], [2.54, 5.562, 9.898], [8.869, 4.27, 10.072], [7.828, 9.237, 7.27], [9.434, 8.904, 22.362], [3.985, 3.435, 18.192], [9.485, 0.164, 18.311], [0.046, 0.154, 22.082], [6.765, 7.154, 23.453], [5.614, 1.904, 23.892], [4.174, 1.902, 22.372], [2.806, 8.896, 23.834], [1.577, 9.029, 20.053], [0.361, 5.404, 23.898], [6.814, 3.536, 18.127], [5.614, 5.407, 23.892], [6.751, 1.861, 20.068], [4.187, 8.352, 20.038], [6.766, 3.655, 23.458], [2.804, 5.399, 23.846], [5.221, 8.59, 17.433], [0.047, 3.652, 22.085], [9.431, 1.904, 22.365], [7.969, 4.761, 16.818], [2.768, 0.152, 21.887], [5.294, 3.652, 22.076], [2.805, 1.894, 23.851], [9.779, 7.182, 18.545], [9.432, 5.404, 22.361], [3.968, 2.024, 20.234], [0.362, 1.901, 23.902], [7.416, 0.77, 15.197], [3.844, 5.435, 20.229], [6.691, 8.922, 19.631], [9.097, 1.337, 13.279], [7.985, 0.186, 19.658], [2.545, 7.047, 19.864], [9.408, 3.755, 18.128], [0.865, 9.726, 14.782], [5.295, 7.15, 22.067], [4.177, 5.4, 22.372], [2.771, 7.14, 21.886], [8.053, 1.908, 23.83], [8.139, 7.171, 19.628], [3.011, 3.203, 15.06], [9.312, 1.925, 20.097], [1.514, 7.149, 23.471], [1.512, 3.649, 23.478], [8.022, 3.654, 21.873], [1.495, 0.247, 18.077], [5.41, 1.985, 18.506], [8.021, 0.158, 21.873], [6.762, 0.155, 23.455], [7.166, 6.397, 18.028], [2.565, 0.348, 19.766], [8.053, 8.905, 23.823], [2.668, 3.727, 19.739], [1.433, 2.036, 19.874], [5.986, -0.259, 16.233], [2.769, 3.642, 21.894], [0.363, 8.902, 23.899], [4.178, 8.9, 22.364], [10.496, 8.717, 16.324], [1.514, 0.15, 23.473], [7.229, 8.689, 15.448], [0.05, 7.155, 22.077], [8.069, 3.486, 19.739], [5.614, 8.904, 23.885], [8.054, 5.408, 23.825], [6.838, 0.456, 17.952], [8.024, 7.152, 21.87], [9.202, 8.97, 20.195], [1.339, 5.374, 19.721], [5.292, 0.154, 22.07], [0.154, 1.912, 18.205], [0.259, 8.991, 18.447], [10.169, 6.85, 13.733], [3.289, 4.227, 16.506], [2.076, 0.635, 15.204], [2.138, 5.648, 16.322], [5.841, 6.923, 16.2], [2.202, 8.535, 14.171], [10.194, 1.677, 16.178], [3.798, 1.384, 14.43], [4.46, 0.034, 18.921], [6.852, 0.275, 11.757], [3.974, 8.306, 13.36], [9.076, 7.498, 15.204], [9.425, 9.311, 13.962], [1.571, 3.628, 17.779], [8.834, 1.968, 14.948], [0.66, 5.633, 17.713], [8.064, 3.613, 15.211], [4.746, 7.16, 14.656], [1.75, 7.424, 18.088], [4.968, 5.13, 16.442], [7.607, 10.019, 13.465], [2.976, 0.587, 12.679], [4.863, 1.402, 16.464], [9.684, 5.8, 16.373], [8.735, 5.362, 20.264]]}, "run_times": ["melt and quench of 2 cells with the learned potential PET-MAD, 64 runs (169 atoms): 3,575 to 5,745 s each on 4 vCPUs (AMD EPYC).", "r²SCAN relaxation, 128 runs (169 atoms): 101 to 1,097 s each on 16 vCPUs (AMD EPYC, Intel Xeon).", "HSE06 single point, 4 runs (169 atoms): 649 to 826 s each on 16 vCPUs (AMD EPYC, Intel Xeon)."]}